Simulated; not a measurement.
{"formula": "Ti3O3N2", "space_group": "Cm", "property": "Seebeck coefficient against doping and temperature", "of": {"carriers": "electrons"}, "method": {"name": "Boltzmann equation at a constant relaxation time, on HSE06's bands with spin–orbit coupling, as our own script fitted them to its levels and r²SCAN's", "program": "The DFT code and BoltzTraP2 26.3.1", "known_error": "In our only tests with gaps over 1 eV in r²SCAN, on three oxides and TiCoSb, whose gaps reach 2.2 eV, it fell short of all 14 measured coefficients, typically by a third. Our checks add no k-points between the lines that a note describes, so a value can occasionally be off by several times what they show, above all where many bands cross near an edge, as in a supercell."}, "notes": ["Each mass is that of one parabolic band with as many electrons and the same conductivity or Seebeck coefficient.", "While one sign of carrier conducts, the coefficient depends on how the relaxation time changes with energy, and not on its length. The second set of values has scattering in proportion to the density of states, which in doped crystals missed measurements by more, nearly always falling short, and sometimes had the wrong sign.", "The highest power factor is sought among the dopings of 10¹⁷ to 10²¹ per cm³ that give the coefficient the carriers' own sign, and leave the Fermi level within 0.5 eV of the gap.", "Doping only moves the Fermi level in the static crystal's bands, which is crude at 10²¹ per cm³. Phonon drag and polarons are left out, and whether the crystal can be so doped or so heated isn't calculated.", "The remaining notes are on the crystal's structure and ground state.", "The gap in r²SCAN is typically 20 to 30% too narrow, by our tests."], "caution": "Some of these results are doubtful; see the notes after them.", "values": {"net_doping_per_cm3": [1e+18, 1e+19, 1e+20, 1e+21], "seebeck_coefficient_microvolt_per_K": {"300 K": [-560, -363, -179, -47], "600 K": [-650, -452, -257, -82], "900 K": [-693, -494, -298, -109]}, "seebeck_coefficient_with_scattering_by_density_of_states_microvolt_per_K": {"300 K": [-506, -309, -128, -44], "600 K": [-602, -405, -215, -80], "900 K": [-659, -461, -267, -98]}, "seebeck_coefficient_by_axis_microvolt_per_K": {"best conducting": {"300 K": [-564, -367, -184, -52], "600 K": [-658, -460, -265, -89], "900 K": [-700, -502, -305, -114]}, "second": {"300 K": [-542, -344, -156, -12], "600 K": [-610, -412, -216, -26], "900 K": [-645, -447, -249, -56]}, "third": {"300 K": [-559, -361, -174, -8], "600 K": [-628, -430, -232, -35], "900 K": [-666, -468, -270, -92]}}, "conductivity_over_relaxation_time_1e18_per_ohm_m_s": {"300 K": [0.028, 0.28, 2.7, 22], "600 K": [0.025, 0.25, 2.4, 20], "900 K": [0.022, 0.22, 2.2, 19]}, "conductivity_over_relaxation_time_by_axis_1e18_per_ohm_m_s": {"best conducting": {"300 K": [0.065, 0.64, 6.3, 57], "600 K": [0.061, 0.6, 6.0, 55], "900 K": [0.057, 0.57, 5.6, 51]}, "second": {"300 K": [0.014, 0.14, 1.3, 5.9], "600 K": [0.01, 0.1, 0.93, 4.8], "900 K": [0.0074, 0.073, 0.69, 4.0]}, "third": {"300 K": [0.0044, 0.044, 0.42, 2.4], "600 K": [0.0036, 0.036, 0.34, 2.0], "900 K": [0.0029, 0.028, 0.27, 1.8]}}, "fermi_level_above_the_conduction_band_bottom_eV": {"300 K": [-0.1, -0.04, 0.03, 0.19], "600 K": [-0.27, -0.15, -0.02, 0.18], "900 K": [-0.45, -0.27, -0.08, 0.17]}, "conductivity_mass_in_electron_masses": {"300 K": [1.0, 1.0, 1.1, 1.3], "600 K": [1.1, 1.1, 1.2, 1.4], "900 K": [1.3, 1.3, 1.3, 1.5]}, "seebeck_mass_in_electron_masses": {"300 K": [1.7, 1.7, 1.7, 1.6], "600 K": [1.7, 1.7, 1.7, 1.4], "900 K": [1.6, 1.6, 1.5, 1.3]}, "highest_power_factor_over_relaxation_time_1e10_W_per_m_K2_s": {"300 K": 9.1, "600 K": 20, "900 K": 28}, "doping_at_that_power_factor_per_cm3": {"300 K": 2e+20, "600 K": 3e+20, "900 K": 4e+20}, "seebeck_coefficient_at_that_power_factor_microvolt_per_K": {"300 K": -132, "600 K": -163, "900 K": -173}, "gap_of_these_bands_eV": 2.84}, "structure": {"cell": {"a": 9.694, "b": 3.821, "c": 9.836, "beta": 90.53}, "sites": [["Ti", "2a", 0, 0, 0], ["Ti", "2a", 0.0014, 0, 0.3748], ["Ti", "2a", 0.0543, 0, 0.6832], ["Ti", "2a", 0.6549, 0, 0.1916], ["Ti", "2a", 0.7138, 0, 0.4907], ["Ti", "2a", 0.7195, 0, 0.8739], ["O", "2a", 0.5389, 0, 0.0047], ["O", "2a", 0.6077, 0, 0.6855], ["O", "2a", 0.807, 0, 0.0492], ["O", "2a", 0.8089, 0, 0.3159], ["O", "2a", 0.8961, 0, 0.8117], ["O", "2a", 0.9017, 0, 0.5518], ["N", "2a", 0.0918, 0, 0.1791], ["N", "2a", 0.1591, 0, 0.8622], ["N", "2a", 0.1647, 0, 0.5137], ["N", "2a", 0.5487, 0, 0.3611]], "relaxed_in": "r²SCAN", "starting_structure": "a calculated one from the Alexandria database"}, "ground_state": {"method": "r²SCAN", "program": "dft", "energy_above_hull_meV_per_atom": 10, "magnetic_order": "none"}, "notes_on_the_results": {"notes": ["The bands are r²SCAN's, corrected by a fit to HSE06's own levels at 41 k-points. Near the edges the fit misses a point that is left out of it by about 6 meV, on average.", "The bands have a gap of 2.84 eV, against a gap of 1.96 eV in r²SCAN with spin–orbit coupling.", "Within 0.3 eV of their bottom, the conduction bands have minima at the zone-boundary point k = (1, 0, 0) (one valley). Here k is in the reciprocal axes of the conventional cell. Valleys with a barrier of under 15 meV between them count as one. Where two bands cross, the interpolation can make the crossing look like a valley.", "The sums count the calculated bands' states within 1.2 eV of the band edges, with BoltzTraP2's limit on the Fermi function's argument (fd._FD_XMAX) set to 60. For the second set, our script finds the mean squared velocity at each energy in bins of 0.005 meV, on up to eight randomly shifted k-meshes.", "BoltzTraP2 interpolated the bands from 606 k-points that symmetry leaves distinct, and misses further points near the edges by about 1 meV. The crystal's lattice planes lie up to 9.8 Å apart, so each k-point near a band edge was put on a line of 12 across the zone, at right angles to those planes. As a check, the sums were repeated with lines of half as many, and with a Fourier series that is smoother from one line to the next, each time with other random shifts. That changes the given tables of Seebeck coefficients and conductivities by 1% or less, with a coefficient's size taken as at least 86 μV/K and at most 500.", "The values without an axis are for grains of all orientations side by side. In so low a symmetry the axes are the conductivity's principal ones, which are found anew at each doping and temperature. It can conduct under 5% as well along the third as it does at best, so the coefficient there is of little use."]}, "run_times": {"this_property": ["r²SCAN+SOC single point with band energies, 4 runs (16 atoms, 48 k-points): from 16 s (bands at 11 k-points) to 43 s (bands at 98 k-points) on 16 vCPUs (AMD EPYC), summing to 2.1 min.", "Gaussian-process model of a hybrid's correction to the bands, 3 runs: 2 to 3 s each on 4 vCPUs (Intel Xeon), summing to 7 s.", "HSE06+SOC single point with band energies, 2 runs (16 atoms, 24 k-points, light settings): 2.2 min (bands at 12 k-points) and 2.5 min (bands at 18 k-points) on 16 vCPUs (AMD EPYC).", "r²SCAN+SOC single point with band energies, 4 runs (16 atoms, 48 k-points): from 1.7 min to 3.9 min (both of those: bands at 100 k-points) on 16 vCPUs (Intel Xeon), summing to 9.8 min.", "BoltzTraP2, band interpolation and Boltzmann transport, 3 runs (16 atoms, 22 bands): from 18 s (306 irreducible k-points) to 30 s (606 irreducible k-points) on 4 vCPUs (AMD EPYC), summing to 78 s.", "BoltzTraP2, band interpolation and search for valleys (16 atoms, 22 bands, 213 irreducible k-points): 2 s on 4 vCPUs (AMD EPYC).", "Together these used 4.5 vCPU-hours."]}}